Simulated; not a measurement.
{"formula": "Tl2BiAuBr6", "space_group": "P1", "property": "refractive index and optical absorption", "method": {"name": "r²SCAN with spin–orbit coupling, by independent particles, with the shift that would give HSE06's gap without the coupling, and without excitons, local fields or phonons", "program": "dft", "known_error": "In our tests it missed 15 measured gaps of compounds of Tl, Pb or Bi by 0.4 eV on average, mostly too low, and eight refractive indices were 4% too high."}, "notes": ["Each transition is smeared by 0.1 eV, which limits how well an onset is placed.", "In our tests on five halides of Tl or Pb, HSE06's gap with the coupling was 0.4 to 1.0 eV narrower than the measured one.", "The remaining notes are on the crystal's structure and ground state.", "Without spin–orbit coupling, the gap in r²SCAN+rVV10 of a compound of Pb, Bi or Po can be far wider than the real one, as it is in PbTe and Bi₂Te₃.", "With spin–orbit coupling a gap in r²SCAN+rVV10 is usually too narrow, so it needn't be nearer the real one than the gap without."], "caution": "The crystal's structure or ground state is in some doubt; see the notes after the results.", "structure": {"cell": {"a": 7.751, "b": 7.487, "c": 7.828, "alpha": 119.29, "beta": 117.23, "gamma": 91.44}, "sites": [["Tl", "1a", 0, 0, 0], ["Tl", "1a", 0.4019, 0.3416, 0.8602], ["Bi", "1a", 0.7355, 0.1741, 0.4301], ["Au", "1a", 0.2146, 0.4779, 0.1842], ["Br", "1a", 0.068, 0.4297, 0.5008], ["Br", "1a", 0.386, 0.9798, 0.3931], ["Br", "1a", 0.5419, 0.9396, 0.9551], ["Br", "1a", 0.5661, 0.5341, 0.4535], ["Br", "1a", 0.8773, 0.4753, 0.9404], ["Br", "1a", 0.973, 0.9272, 0.5246]], "relaxed_in": "r²SCAN+rVV10", "starting_structure": "a calculated one from the Alexandria database"}, "values": {"refractive_index_at_long_wavelengths": 2.3, "electronic_permittivity": 5.3, "refractive_index_at_589_nm": 2.49, "refractive_index_at_589_nm_by_polarisation": {"at 55° from b": 2.41, "at 26° from c": 2.48, "nearly perpendicular to the bc plane": 2.57}, "birefringence_at_long_wavelengths": 0.13, "birefringence_at_589_nm": 0.157, "abbe_number": 7.5, "onset_of_direct_absorption_at_1_per_μm_eV": 2.95, "onset_above_band_gap_eV": 0.26, "onset_of_direct_absorption_at_10_per_μm_eV": 3.03, "direct_absorption_at_589_nm_per_μm": 0, "efficiency_of_an_ideal_solar_cell_0.5_μm_thick_by_direct_absorption_percent": 4.7}, "ground_state": {"method": "r²SCAN+rVV10", "program": "dft", "energy_above_hull_meV_per_atom": 57, "magnetic_order": "none"}, "notes_on_the_results": {"notes": ["Every transition is moved up by 0.53 eV, which without the coupling would make the least direct gap 3.20 eV, as in HSE06. The coupling narrows r²SCAN's least direct gap by 0.25 eV, to 2.43 eV, which the shift makes 2.95 eV. It narrows r²SCAN's band gap by 0.41 eV, and the same change turns the 3.11 eV in HSE06 into 2.70 eV.", "All polarisations reach 1 per μm together, at 2.95 eV.", "Up to 10 eV, the mean ε₂, smoothed by 0.1 eV, has peaks of 3.9 at 3.2 eV and 6.9 at 5.7 eV.", "Sunlight (AM1.5G) offers 4.0 mA/cm² above the band gap of 2.70 eV, of which a film 500 nm thick on a mirror, with no reflection at its front, absorbs 2.1 by direct transitions. With only the radiative loss of a perfect absorber with that gap, a film's efficiency would be 4.7%.", "Without the coupling, by the same functional and shift, absorption would reach 1 per μm at 3.37 eV, which is 0.26 eV above its band gap of 3.11 eV; the spread between polarisations would be 0.29 eV; the index at 589 nm would be 2.37; the Abbe number would be 12.8; a film's efficiency would be 2.0%.", "The remaining notes are on the crystal's structure and ground state.", "The crystal's relaxation moved far from the starting structure.", "The crystal's strongest bonds, judged by their lengths, formed layers before its relaxation, and now form a three-dimensional network."]}, "run_times": {"this_property": ["r²SCAN single point (10 atoms, 3×3×3 k-mesh): 15 s on 4 vCPUs (Intel Xeon).", "r²SCAN single point (10 atoms, 5×5×5 k-mesh): 10 s on 16 vCPUs (Intel Xeon).", "r²SCAN single point with band energies, 2 runs (10 atoms, 3×3×3 k-mesh): 13 s (bands at 126 k-points) and 14 s (bands at 53 k-points) on 16 vCPUs (Intel Xeon).", "r²SCAN single point with band energies (10 atoms, 3×3×3 k-mesh, bands at 30 k-points): 28 s on 4 vCPUs (Intel Xeon).", "HSE06 single point with band energies (10 atoms, 3×3×3 k-mesh, bands at 8 k-points): 35 s on 16 vCPUs (Intel Xeon).", "r²SCAN+SOC single point with band energies (10 atoms, 3×3×3 k-mesh, with a search for the band edges over many further k-points): 22 s on 16 vCPUs (Intel Xeon).", "r²SCAN+SOC single point with independent-particle optics (10 atoms, 4×4×4 k-mesh, 8×8×8 k-mesh for the optics, 218 bands): 9.4 min on 16 vCPUs (Intel Xeon).", "r²SCAN single point with independent-particle optics (10 atoms, 4×4×4 k-mesh, 8×8×8 k-mesh for the optics, 109 bands): 2.0 min on 16 vCPUs (Intel Xeon).", "r²SCAN single point with independent-particle optics (10 atoms, 48 k-points, 24-point k-mesh for the optics, 109 bands, k·p interpolation between the k-points): 96 s on 4 vCPUs (Intel Xeon).", "Together these used 3.6 vCPU-hours."]}}